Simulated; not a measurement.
{"formula": "AlMoSbO6", "space_group": "P-31c", "property": "band gap", "method": {"name": "HSE06, without phonons or spin–orbit coupling", "program": "dft", "known_error": "In our one test on a magnet of a 4d or 5d metal HSE06's gap was about 2 eV wider than the measured one, and in 44 magnetic insulators of 3d metals it missed by 0.7 eV on average."}, "notes": ["Whether the gap is direct is judged in the zone of the magnetic cell, which is 4 times as large as the crystal's primitive cell and folds its bands.", "Spin–orbit coupling, which is left out, may change this gap.", "The remaining notes are on the crystal's structure and ground state.", "r²SCAN can choose the wrong magnetic order, or give one to a crystal that really has none."], "caution": "Some of these results are doubtful; see the notes after them.", "values": {"band_gap_eV": 1.91, "gap_type": "indirect", "least_direct_gap_eV": 1.95, "band_gap_with_spin_orbit_eV": null}, "structure": {"cell": {"a": 4.972, "c": 8.845}, "sites": [["Al", "2c", "1/3", "2/3", 0.25], ["Mo", "2b", 0, 0, 0], ["Sb", "2d", "2/3", "1/3", 0.25], ["O", "12i", 0.0131, 0.3458, 0.1324]], "relaxed_in": "r²SCAN", "starting_structure": "a calculated one from the Alexandria database"}, "ground_state": {"method": "r²SCAN", "program": "dft", "energy_above_hull_meV_per_atom": 127, "band_gap_eV": 0.56, "band_gap_with_spin_orbit_eV": 0.55, "magnetic_order": "antiferromagnetic"}, "notes_on_the_results": {"notes": ["HSE06 can hold up moments and open a false gap in a compound of a 4d or 5d metal that is really a metal, as many ruthenates and molybdates are.", "HSE06 with spin–orbit coupling isn't set up here for magnets. The change that the coupling makes in r²SCAN would leave a gap of 1.91 eV, but what it does to this partly filled shell there needn't hold in HSE06.", "The remaining notes are on the crystal's structure and ground state.", "In rougher runs, whose k-points may differ, another magnetic order lies only 3.1 meV per Mo above the one that is given, and has a gap in r²SCAN that is about 0.3 eV narrower."]}, "run_times": {"this_property": ["HSE06 single point with band energies (72 atoms, 8 k-points, bands at 8 k-points, spin-polarised): 4.0 min on 32 vCPUs (AMD EPYC)."]}}